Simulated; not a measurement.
{"material": "amorphous SiO₂/largely crystalline HfO₂ with an oxide layer of 75% Dy and 25% Ge", "family": "dipole layers between amorphous silica and largely crystalline hafnia", "design": {"dopant": "Ge", "codopant": "Dy", "share": 75}, "added_cations_1e14_per_cm2": {"Dy": 5.44, "Ge": 1.81}, "method": "Learned potentials made this structure. NEP89 quenched the two films, and PET-MAD relaxed them, and then, with every mass set to 25 u, melted the middle of the stack at 5000 K, held it at 3200 K for 4.5 ps, cooled it to 1400 K in 9 ps and then to 100 K, and relaxed it. r²SCAN in our DFT code at 500 eV (PAW, Γ point, dipole correction) then relaxed it for up to 12 steps, towards 0.12 eV/Å. Atoms tagged 0 stayed where the potentials put them, and those tagged 2 moved as one body. The undoped stacks' and crystalline oxides' values were calculated beforehand in our DFT code, with the same PAW files. A threshold shift is the vacuum step of a blank, which is the same stack with a layer of HfO₂, less this stack's. The learned potential is poor for open 4f shells, so it melted Y in place of Dy, and only the DFT relaxation tells the two apart. There Dy is trivalent, with its 4f electrons held in the core, so their levels are left out of the gap.", "check_against_measurements": "This method missed its check: for six elements, differences between mean shifts were 0.32 V off, where 0.25 was allowed and predicting no change gives 0.44. That supports a large change's direction, and not its size. The other quantities are unchecked. Measured with Dy alone, in other stacks: about −0.25 V from a 1 nm cap, of which an unknown share reached the interface (Van Elshocht et al., Journal of Vacuum Science and Technology B 27, 209, 2009). No measured shift was compared for Ge.", "limits": "There is no silicon channel, gate metal or fixed charge, and the layer was put at the interface by hand. The potentials have no explicit long-range electrostatics. PET-MAD's energies favour large dipoles more than r²SCAN's do, so it probably exaggerates differences between layers. The slab's free faces can set its gap. The melt's height is fixed by an assumed volume for each oxide, which the added thickness mostly repeats.", "note": "This is one small glass. Its step scatters from glass to glass by 0.6 to 1.2 V, depending on the layer, so only the mean of many is a prediction. A state's shares are as our DFT code divides it among the atoms, and another division would give other shares.", "caution": "Some of these results are doubtful; see the notes after them.", "zero_of_the_shifts": "The blank only adds HfO₂ to HfO₂, which should shift nothing, yet its vacuum step lies 0.26 ± 0.05 V from that of the stack with no layer, for an unknown cause. So the zero of these shifts is unsure by about that much, and those from the blank were mostly more negative than the measured ones.", "threshold_shift_of_all_cells_V": {"mean": -0.312, "standard_error": 0.073, "cells": 125, "mean_from_the_stack_with_no_layer": -0.043}, "r2SCAN": {"vacuum_step_hafnia_less_silica_eV": -1.104, "slab_gap_eV": 3.722, "highest_filled_state_shares": {"Si": 0.0, "O": 0.94, "Hf": 0.01, "Dy": 0.04, "Ge": 0.0}, "lowest_empty_state_shares": {"Si": 0.0, "O": 0.41, "Hf": 0.59, "Dy": 0.0, "Ge": 0.0}, "threshold_shift_V": -0.44, "largest_force_left_eV_per_angstrom": 0.094, "dopants": {"Dy": {"effective_coordination_number": 5.19, "oxygen_bond_angstrom": 2.255, "share_of_its_oxygens_on_Si": 0.24, "share_of_its_oxygens_on_Hf": 0.52}, "Ge": {"effective_coordination_number": 4.34, "oxygen_bond_angstrom": 1.798, "share_of_its_oxygens_on_Si": 0.11, "share_of_its_oxygens_on_Hf": 0.33}}, "Si_O_Si_bridges": 46, "oxygens_on_one_Si": 4, "O_O_bonds": 0}, "structure_from_the_learned_potentials": {"cell_angstrom": [10.5, 10.5, 29.0], "elements": "Si O Si Si Si O O O O Si O O Si O O O O O Si O O Si O O Si Si O Si O Si O O O O Si O O Si O Si O O O Si Si O Si Si Si O Si O O O Si O O O O O O O O Si O O O O O Si O O Hf O Hf O O O O O O Hf O O O Hf Hf O Hf O O Hf Hf Hf O O Hf O Hf O O Hf Hf Hf O Hf O O O Hf O O Hf Hf Hf O O O O O O Hf O O Hf O O O O O O O O O O Hf O O Hf Hf O O O O O Dy O Ge Dy O O O Ge O O Dy O O O Dy Dy Dy O O O", "tags": "000010011100010000011100110110011101101110000110110000111001101111001000221212122212212122222111211121122122221122122121122111222221111112111111111111111111111111111", "positions_angstrom": [[8.664, 9.329, 6.165], [10.185, 8.838, 6.104], [7.684, 6.596, 6.018], [7.259, 2.282, 8.444], [8.877, 8.411, 11.139], [2.057, 10.131, 6.086], [5.978, 1.662, 7.65], [2.561, 5.715, 11.27], [2.417, 1.537, 15.354], [2.783, 2.374, 9.0], [9.453, 3.037, 5.171], [3.985, 9.291, 7.561], [4.941, 5.082, 6.191], [8.776, 10.067, 11.452], [10.035, 4.465, 7.42], [1.264, 8.725, 8.149], [8.048, 9.364, 7.685], [1.68, 3.224, 8.217], [7.469, 8.053, 8.484], [3.648, 10.078, 12.448], [3.552, 7.33, 9.402], [2.009, 9.924, 12.271], [6.226, 5.941, 5.675], [8.746, 0.332, 5.554], [5.229, 4.378, 9.137], [3.882, 6.469, 10.756], [8.416, 2.32, 7.328], [9.179, 0.731, 10.309], [4.131, 3.197, 9.279], [5.539, 1.998, 6.104], [4.389, 0.881, 5.834], [1.094, 3.628, 12.096], [10.255, 8.124, 10.323], [7.854, 1.356, 9.651], [3.386, 0.126, 6.875], [2.143, 1.941, 10.405], [0.502, 4.949, 9.876], [2.026, 5.938, 6.038], [6.176, 1.866, 12.964], [4.847, 9.102, 11.769], [6.715, 3.69, 9.064], [6.88, 1.986, 5.181], [7.811, 8.13, 5.416], [4.512, 8.522, 8.862], [0.859, 4.606, 8.334], [9.993, 1.855, 11.132], [1.042, 2.124, 11.562], [1.22, 8.806, 6.528], [1.082, 5.098, 11.402], [5.048, 5.378, 10.398], [9.922, 4.499, 5.791], [8.8, 5.603, 5.396], [1.813, 5.718, 7.639], [5.887, 7.891, 8.343], [9.245, 6.166, 13.136], [1.508, 0.977, 12.627], [6.142, 9.411, 12.607], [4.932, 5.23, 7.794], [3.539, 5.602, 5.572], [1.789, 9.628, 10.673], [10.202, 0.013, 9.278], [0.9, 5.006, 5.275], [4.846, 9.467, 10.16], [0.682, 9.224, 9.564], [7.734, 8.059, 10.064], [4.386, 7.53, 11.868], [4.967, 3.49, 5.88], [1.839, 7.519, 5.785], [0.189, 6.017, 12.369], [8.409, 1.913, 5.757], [7.998, 6.759, 7.632], [3.024, 1.074, 8.118], [6.249, 5.231, 22.303], [7.361, 3.481, 22.013], [5.154, 0.014, 19.612], [10.082, 10.479, 21.815], [8.277, 4.949, 12.92], [7.691, 1.732, 23.827], [0.735, 1.5, 20.135], [4.882, 1.729, 23.779], [10.081, 3.474, 21.811], [3.585, 10.478, 23.402], [9.718, 5.192, 18.027], [2.113, 10.478, 22.01], [7.362, 10.483, 22.013], [1.951, 10.389, 19.476], [0.997, 1.728, 22.292], [3.374, 5.347, 20.426], [0.999, 8.728, 22.295], [2.441, 8.729, 23.825], [2.44, 1.731, 23.818], [8.837, 3.478, 23.4], [0.999, 5.227, 22.293], [0.876, 0.858, 16.393], [3.526, 1.308, 19.838], [5.32, 0.561, 17.757], [6.25, 8.733, 22.301], [6.284, 8.793, 20.153], [0.274, 6.948, 19.181], [7.03, 5.283, 20.042], [4.833, 10.481, 21.819], [3.668, 7.085, 19.604], [0.156, 3.504, 18.863], [8.836, 10.481, 23.402], [7.693, 5.23, 23.829], [3.484, 3.471, 20.034], [10.135, 1.729, 23.771], [4.883, 5.23, 23.778], [2.111, 6.978, 22.011], [6.247, 1.732, 22.302], [7.99, 0.129, 18.286], [2.11, 7.024, 18.433], [3.585, 6.978, 23.403], [3.583, 3.478, 23.402], [9.333, 0.514, 19.768], [10.08, 6.977, 21.811], [4.883, 8.728, 23.775], [3.612, 9.159, 19.672], [2.44, 5.228, 23.824], [3.787, 4.258, 16.452], [10.491, 10.257, 18.341], [8.839, 6.979, 23.403], [7.693, 8.735, 23.829], [2.358, 0.3, 17.598], [7.032, 3.312, 19.477], [0.622, 5.209, 20.136], [4.832, 6.979, 21.818], [10.135, 5.227, 23.768], [4.832, 3.479, 21.82], [2.112, 3.48, 22.007], [10.135, 8.724, 23.771], [7.835, 4.892, 15.903], [1.0, 8.698, 20.214], [6.328, 1.612, 20.255], [10.414, 9.702, 15.767], [7.173, 7.19, 19.329], [2.131, 3.336, 18.61], [7.361, 6.982, 22.018], [6.978, 1.23, 16.592], [8.946, 9.132, 17.136], [5.026, 3.625, 18.83], [8.97, 8.116, 19.247], [2.593, 6.254, 14.792], [8.003, 1.902, 14.977], [5.327, 1.899, 15.552], [6.984, 3.694, 14.076], [10.233, 7.375, 16.992], [3.706, 4.924, 14.791], [5.796, 5.092, 16.973], [1.383, 8.891, 13.274], [7.117, 3.044, 17.567], [5.273, 6.755, 18.492], [8.984, 6.016, 16.549], [8.722, 7.63, 12.525], [8.922, 2.47, 19.588], [7.502, 0.278, 13.52], [9.654, 6.493, 14.719], [7.657, 7.137, 17.286], [0.002, 2.406, 17.208], [3.736, 2.115, 17.114], [4.072, 1.688, 13.721], [1.055, 7.674, 15.01], [3.609, 3.712, 13.552], [5.464, 5.276, 14.811], [7.615, 9.887, 15.796]]}, "structure_after_r2SCAN": {"cell_angstrom": [10.5, 10.5, 29.0], "elements": "Si O Si Si Si O O O O Si O O Si O O O O O Si O O Si O O Si Si O Si O Si O O O O Si O O Si O Si O O O Si Si O Si Si Si O Si O O O Si O O O O O O O O Si O O O O O Si O O Hf O Hf O O O O O O Hf O O O Hf Hf O Hf O O Hf Hf Hf O O Hf O Hf O O Hf Hf Hf O Hf O O O Hf O O Hf Hf Hf O O O O O O Hf O O Hf O O O O O O O O O O Hf O O Hf Hf O O O O O Dy O Ge Dy O O O Ge O O Dy O O O Dy Dy Dy O O O", "tags": "000010011100010000011100110110011101101110000110110000111001101111001000221212122212212122222111211121122122221122122121122111222221111112111111111111111111111111111", "positions_angstrom": [[8.664, 9.329, 6.165], [10.185, 8.838, 6.104], [7.684, 6.596, 6.018], [7.259, 2.282, 8.444], [8.921, 8.433, 11.09], [2.057, 10.131, 6.086], [5.978, 1.662, 7.65], [2.639, 5.636, 11.201], [2.626, 1.585, 15.062], [2.8, 2.386, 8.997], [9.453, 3.037, 5.171], [3.985, 9.291, 7.561], [4.941, 5.082, 6.191], [8.843, 10.09, 11.375], [10.035, 4.465, 7.42], [1.264, 8.725, 8.149], [8.048, 9.364, 7.685], [1.68, 3.224, 8.217], [7.469, 8.053, 8.484], [3.645, 10.122, 12.389], [3.56, 7.328, 9.395], [2.01, 9.953, 12.206], [6.226, 5.941, 5.675], [8.746, 0.332, 5.554], [5.253, 4.387, 9.135], [3.924, 6.468, 10.739], [8.416, 2.32, 7.328], [9.212, 0.768, 10.24], [4.153, 3.204, 9.267], [5.539, 1.998, 6.104], [4.389, 0.881, 5.834], [1.085, 3.646, 12.118], [10.286, 8.149, 10.275], [7.848, 1.339, 9.628], [3.386, 0.126, 6.875], [2.194, 1.988, 10.43], [0.509, 4.937, 9.872], [2.026, 5.938, 6.038], [6.39, 1.892, 12.712], [4.844, 9.124, 11.748], [6.736, 3.697, 9.052], [6.88, 1.986, 5.181], [7.811, 8.13, 5.416], [4.512, 8.522, 8.862], [0.859, 4.606, 8.334], [10.01, 1.925, 11.022], [1.04, 2.154, 11.54], [1.22, 8.806, 6.528], [1.141, 5.094, 11.374], [5.118, 5.41, 10.381], [9.922, 4.499, 5.791], [8.8, 5.603, 5.396], [1.813, 5.718, 7.639], [5.887, 7.891, 8.343], [9.36, 6.211, 13.022], [1.395, 0.95, 12.574], [6.133, 9.464, 12.577], [4.932, 5.23, 7.794], [3.539, 5.602, 5.572], [1.824, 9.687, 10.601], [10.226, 0.048, 9.208], [0.9, 5.006, 5.275], [4.848, 9.482, 10.142], [0.698, 9.264, 9.534], [7.752, 8.061, 10.058], [4.387, 7.551, 11.851], [4.967, 3.49, 5.88], [1.839, 7.519, 5.785], [0.315, 6.117, 12.286], [8.409, 1.913, 5.757], [7.998, 6.759, 7.632], [3.024, 1.074, 8.118], [6.434, 5.273, 21.974], [7.546, 3.523, 21.683], [5.327, 0.054, 19.289], [10.267, 10.52, 21.486], [8.434, 4.988, 12.712], [7.877, 1.774, 23.497], [0.912, 1.554, 19.818], [5.068, 1.77, 23.449], [10.266, 3.516, 21.481], [3.77, 10.52, 23.072], [9.853, 5.208, 17.763], [2.298, 10.519, 21.68], [7.548, 10.525, 21.684], [2.123, 10.438, 19.146], [1.182, 1.77, 21.962], [3.557, 5.402, 20.116], [1.184, 8.77, 21.965], [2.626, 8.771, 23.495], [2.625, 1.773, 23.488], [9.022, 3.52, 23.07], [1.184, 5.269, 21.963], [1.054, 0.912, 16.054], [3.704, 1.352, 19.481], [5.479, 0.58, 17.429], [6.435, 8.774, 21.972], [6.436, 8.835, 19.834], [0.439, 6.998, 18.902], [7.179, 5.325, 19.726], [5.018, 10.523, 21.489], [3.843, 7.139, 19.285], [0.342, 3.521, 18.576], [9.021, 10.522, 23.072], [7.879, 5.271, 23.499], [3.671, 3.532, 19.713], [10.32, 1.771, 23.442], [5.068, 5.272, 23.448], [2.296, 7.02, 21.681], [6.432, 1.773, 21.972], [8.14, 0.162, 18.018], [2.28, 7.07, 18.127], [3.771, 7.019, 23.073], [3.768, 3.52, 23.072], [9.498, 0.54, 19.481], [10.265, 7.019, 21.482], [5.068, 8.77, 23.445], [3.777, 9.211, 19.355], [2.625, 5.27, 23.494], [3.972, 4.266, 16.144], [10.644, 10.311, 18.049], [9.024, 7.02, 23.073], [7.878, 8.776, 23.499], [2.514, 0.324, 17.266], [7.218, 3.352, 19.18], [0.813, 5.243, 19.82], [5.017, 7.02, 21.488], [10.32, 5.268, 23.438], [5.017, 3.52, 21.49], [2.297, 3.522, 21.677], [10.32, 8.765, 23.441], [7.958, 4.934, 15.65], [1.172, 8.748, 19.892], [6.508, 1.646, 19.931], [10.574, 9.734, 15.506], [7.325, 7.233, 19.035], [2.32, 3.379, 18.302], [7.546, 7.024, 21.689], [7.162, 1.28, 16.35], [9.119, 9.178, 16.868], [5.211, 3.662, 18.51], [9.116, 8.172, 19.0], [2.742, 6.228, 14.515], [8.202, 1.933, 14.738], [5.541, 1.993, 15.278], [7.145, 3.707, 13.847], [10.401, 7.425, 16.81], [3.893, 4.934, 14.491], [5.951, 5.125, 16.694], [1.419, 8.851, 13.145], [7.322, 3.082, 17.284], [5.437, 6.811, 18.163], [9.118, 6.039, 16.316], [8.79, 7.683, 12.489], [9.096, 2.492, 19.287], [7.644, 0.276, 13.365], [9.809, 6.503, 14.595], [7.832, 7.203, 17.0], [0.193, 2.443, 16.907], [3.905, 2.145, 16.843], [4.315, 1.717, 13.466], [1.248, 7.647, 14.897], [3.829, 3.729, 13.24], [5.631, 5.332, 14.521], [7.778, 9.928, 15.534]]}, "notes_on_the_results": {"known_limit": "Where our DFT code holds a lanthanide's 4f shell in the core, it uses pslibrary's PAW files with an added f projector. That projector was set by agreement with VASP, so a repeat in VASP isn't wholly independent. "}, "run_times": ["melt and quench of 2 cells with the learned potential PET-MAD, 64 runs (165 atoms): 2,456 to 5,057 s each on 4 vCPUs (AMD EPYC, Intel Xeon).", "r²SCAN relaxation in our DFT code, 128 runs (165 atoms): 150 to 1,393 s each on 16 vCPUs (AMD EPYC, Intel Xeon).", "HSE06 single point in our DFT code, 3 runs (165 atoms): 461 to 1,679 s each on 16 vCPUs (AMD EPYC, Intel Xeon)."]}